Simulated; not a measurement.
{"formula": "C7H7N13O7", "space_group": "P-1", "property": "electric field gradients and quadrupole couplings", "method": {"name": "r²SCAN+rVV10", "program": "dft", "known_error": "In our tests on 74 crystals, 83 quadrupole couplings of various elements lay typically 10% from the measured ones, and within 25% four times in five, though small ones can be far off."}, "notes": ["The gradients are for atoms at rest. Vzz is the tensor's principal value of largest size. A coupling is the size of eQVzz/h, for the isotope's tabulated quadrupole moment Q (Stone, IAEA, INDC(NDS)-0833, 2021). A site's number counts its element's sites in the structure's order.", "Our tests had no ²H, and no ¹⁴N in a molecule. Where water or a CH₃, NH₃ or NH₄ group turns, a measured coupling is an average, and can be far smaller.", "The remaining notes are on the crystal's structure and ground state.", "In a crystal of molecules, the gap in r²SCAN+rVV10 was typically 35 to 45% narrower than by G₀W₀ in our tests."], "caution": "Some of these results are doubtful; see the notes after them.", "structure": {"cell": {"a": 8.337, "b": 8.748, "c": 9.876, "alpha": 83.43, "beta": 66.9, "gamma": 76.4}, "sites": [["C", "2i", 0.0036, 0.3138, 0.1491], ["C", "2i", 0.1222, 0.5475, 0.6529], ["C", "2i", 0.1742, 0.2692, 0.552], ["C", "2i", 0.2118, 0.4179, 0.5529], ["C", "2i", 0.308, 0.1975, 0.4254], ["C", "2i", 0.3512, 0.0444, 0.3628], ["C", "2i", 0.4499, 0.8634, 0.1974], ["H", "2i", 0.002, 0.1013, 0.2758], ["H", "2i", 0.0636, 0.4373, 0.8698], ["H", "2i", 0.2497, 0.8475, 0.9467], ["H", "2i", 0.3032, 0.6637, 0.9522], ["H", "2i", 0.4147, 0.6837, 0.3624], ["H", "2i", 0.4309, 0.1, 0.1265], ["H", "2i", 0.4749, 0.7131, 0.7364], ["O", "2i", 0.0012, 0.0868, 0.6225], ["O", "2i", 0.0948, 0.6953, 0.2583], ["O", "2i", 0.1391, 0.028, 0.0542], ["O", "2i", 0.2038, 0.1175, 0.8281], ["O", "2i", 0.2964, 0.7539, 0.8868], ["O", "2i", 0.3517, 0.4061, 0.0712], ["O", "2i", 0.4236, 0.4345, 0.8346], ["N", "2i", 0.0219, 0.7789, 0.7297], ["N", "2i", 0.0179, 0.2162, 0.6458], ["N", "2i", 0.0594, 0.5379, 0.8024], ["N", "2i", 0.0735, 0.2876, 0.0039], ["N", "2i", 0.1015, 0.694, 0.6055], ["N", "2i", 0.1395, 0.1392, 0.9619], ["N", "2i", 0.3498, 0.9109, 0.4376], ["N", "2i", 0.3566, 0.4362, 0.4356], ["N", "2i", 0.4105, 0.0205, 0.2149], ["N", "2i", 0.4105, 0.3034, 0.361], ["N", "2i", 0.4103, 0.8, 0.3344], ["N", "2i", 0.419, 0.3517, 0.9461], ["N", "2i", 0.4835, 0.1957, 0.9379]], "relaxed_in": "r²SCAN+rVV10", "starting_structure": "a measured one from the Crystallography Open Database"}, "values": {"sites": {"C1": {"Vzz_1e21_V_per_m2": -0.94, "asymmetry": 0.98}, "C2": {"Vzz_1e21_V_per_m2": -1.67, "asymmetry": 0.13}, "C3": {"Vzz_1e21_V_per_m2": 2.3, "asymmetry": 0.09}, "C4": {"Vzz_1e21_V_per_m2": 0.89, "asymmetry": 0.63}, "C5": {"Vzz_1e21_V_per_m2": -1.3, "asymmetry": 0.06}, "C6": {"Vzz_1e21_V_per_m2": -1.47, "asymmetry": 0.71}, "C7": {"Vzz_1e21_V_per_m2": -1.05, "asymmetry": 0.83}, "H1": {"Vzz_1e21_V_per_m2": 3.11, "asymmetry": 0.14, "isotope": "2H", "quadrupole_coupling_size_MHz": 0.215, "highest_NQR_line_MHz": 0.168}, "H2": {"Vzz_1e21_V_per_m2": 2.3, "asymmetry": 0.23, "isotope": "2H", "quadrupole_coupling_size_MHz": 0.159, "highest_NQR_line_MHz": 0.128}, "H3": {"Vzz_1e21_V_per_m2": 3.61, "asymmetry": 0.12, "isotope": "2H", "quadrupole_coupling_size_MHz": 0.25, "highest_NQR_line_MHz": 0.195}, "H4": {"Vzz_1e21_V_per_m2": 4.15, "asymmetry": 0.09, "isotope": "2H", "quadrupole_coupling_size_MHz": 0.287, "highest_NQR_line_MHz": 0.222}, "H5": {"Vzz_1e21_V_per_m2": 3.14, "asymmetry": 0.15, "isotope": "2H", "quadrupole_coupling_size_MHz": 0.217, "highest_NQR_line_MHz": 0.171}, "H6": {"Vzz_1e21_V_per_m2": 2.56, "asymmetry": 0.17, "isotope": "2H", "quadrupole_coupling_size_MHz": 0.177, "highest_NQR_line_MHz": 0.14}, "H7": {"Vzz_1e21_V_per_m2": 2.06, "asymmetry": 0.24, "isotope": "2H", "quadrupole_coupling_size_MHz": 0.143, "highest_NQR_line_MHz": 0.115}, "O1": {"Vzz_1e21_V_per_m2": -21.7, "asymmetry": 0.77, "isotope": "17O", "quadrupole_coupling_size_MHz": 13.4, "highest_NQR_line_MHz": 3.69}, "O2": {"Vzz_1e21_V_per_m2": -22.1, "asymmetry": 0.69, "isotope": "17O", "quadrupole_coupling_size_MHz": 13.7, "highest_NQR_line_MHz": 3.8}, "O3": {"Vzz_1e21_V_per_m2": 21.3, "asymmetry": 0.79, "isotope": "17O", "quadrupole_coupling_size_MHz": 13.2, "highest_NQR_line_MHz": 3.61}, "O4": {"Vzz_1e21_V_per_m2": 21.0, "asymmetry": 0.99, "isotope": "17O", "quadrupole_coupling_size_MHz": 13.0, "highest_NQR_line_MHz": 3.44}, "O5": {"Vzz_1e21_V_per_m2": -14.7, "asymmetry": 0.76, "isotope": "17O", "quadrupole_coupling_size_MHz": 9.07, "highest_NQR_line_MHz": 2.5}, "O6": {"Vzz_1e21_V_per_m2": 20.8, "asymmetry": 0.95, "isotope": "17O", "quadrupole_coupling_size_MHz": 12.9, "highest_NQR_line_MHz": 3.43}, "O7": {"Vzz_1e21_V_per_m2": 20.7, "asymmetry": 0.96, "isotope": "17O", "quadrupole_coupling_size_MHz": 12.8, "highest_NQR_line_MHz": 3.42}, "N1": {"Vzz_1e21_V_per_m2": -6.46, "asymmetry": 0.97, "isotope": "14N", "quadrupole_coupling_size_MHz": 3.19, "highest_NQR_line_MHz": 3.17}, "N2": {"Vzz_1e21_V_per_m2": -1.67, "asymmetry": 0.41, "Vzz_axis": "at 60° to its shortest bond (to O)", "isotope": "14N", "quadrupole_coupling_size_MHz": 0.823, "highest_NQR_line_MHz": 0.702}, "N3": {"Vzz_1e21_V_per_m2": -4.84, "asymmetry": 0.77, "Vzz_axis": "at 89° to the line to its nearest atom, an H", "isotope": "14N", "quadrupole_coupling_size_MHz": 2.39, "highest_NQR_line_MHz": 2.25}, "N4": {"Vzz_1e21_V_per_m2": 9.93, "asymmetry": 0.03, "Vzz_axis": "at 21° to its shortest bond (to N)", "isotope": "14N", "quadrupole_coupling_size_MHz": 4.91, "highest_NQR_line_MHz": 3.72}, "N5": {"Vzz_1e21_V_per_m2": -9.12, "asymmetry": 0.74, "Vzz_axis": "at 36° to its shortest bond (to C)", "isotope": "14N", "quadrupole_coupling_size_MHz": 4.51, "highest_NQR_line_MHz": 4.22}, "N6": {"Vzz_1e21_V_per_m2": -1.07, "asymmetry": 1.0, "isotope": "14N", "quadrupole_coupling_size_MHz": 0.529, "highest_NQR_line_MHz": 0.528}, "N7": {"Vzz_1e21_V_per_m2": -9.29, "asymmetry": 0.67, "Vzz_axis": "at 36° to its shortest bond (to C)", "isotope": "14N", "quadrupole_coupling_size_MHz": 4.59, "highest_NQR_line_MHz": 4.22}, "N8": {"Vzz_1e21_V_per_m2": -8.97, "asymmetry": 0.6, "Vzz_axis": "at 38° to its shortest bond (to C)", "isotope": "14N", "quadrupole_coupling_size_MHz": 4.43, "highest_NQR_line_MHz": 3.98}, "N9": {"Vzz_1e21_V_per_m2": -5.34, "asymmetry": 0.58, "Vzz_axis": "at 90° to the line to its nearest atom, an H", "isotope": "14N", "quadrupole_coupling_size_MHz": 2.64, "highest_NQR_line_MHz": 2.36}, "N10": {"Vzz_1e21_V_per_m2": 5.35, "asymmetry": 0.43, "Vzz_axis": "at 78° to the line to its nearest atom, an H", "isotope": "14N", "quadrupole_coupling_size_MHz": 2.64, "highest_NQR_line_MHz": 2.27}, "N11": {"Vzz_1e21_V_per_m2": -6.67, "asymmetry": 0.88, "Vzz_axis": "at 90° to the line to its nearest atom, an H", "isotope": "14N", "quadrupole_coupling_size_MHz": 3.3, "highest_NQR_line_MHz": 3.2}, "N12": {"Vzz_1e21_V_per_m2": -0.9, "asymmetry": 0.81, "Vzz_axis": "at 88° to its shortest bond (to O)", "isotope": "14N", "quadrupole_coupling_size_MHz": 0.447, "highest_NQR_line_MHz": 0.425}, "N13": {"Vzz_1e21_V_per_m2": 9.93, "asymmetry": 0.03, "Vzz_axis": "at 22° to its shortest bond (to N)", "isotope": "14N", "quadrupole_coupling_size_MHz": 4.91, "highest_NQR_line_MHz": 3.72}}}, "ground_state": {"method": "r²SCAN+rVV10", "program": "dft", "energy_above_hull_meV_per_atom": 471, "magnetic_order": "none"}, "notes_on_the_results": {"notes": ["By Löwdin's projections, N13's p orbital along the axis of Vzz holds 0.98 electrons, and the two across it 1.46 each on average; N4's p orbital along the axis of Vzz holds 0.98 electrons, and the two across it 1.46 each on average; N7's p orbital along the axis of Vzz holds 1.54 electrons, and the two across it 1.09 each on average. These counts move charge from anions to cations, so they compare only between sites with like neighbours, and to about 0.03 electron. In our tests such counts followed large changes of a gradient, but not always those of about 10%.", "Where the asymmetry is near 1, Vzz's sign and axis say little."]}, "run_times": {"this_property": ["r²SCAN+rVV10 single point with electric field gradients (68 atoms, 75 k-points): 58 s on 16 vCPUs (Intel Xeon).", "r²SCAN+rVV10 single point (68 atoms, 75 k-points): 2.4 min on 16 vCPUs (Intel Xeon).", "Together these used 53 vCPU-minutes."]}}